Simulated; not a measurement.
{"formula": "ZnAl2O4", "space_group": "Fd-3m", "property": "phonon-limited carrier mobility", "of": {"carriers": "holes"}, "method": {"name": "Iterated Boltzmann equation with all phonons and electron–phonon matrix elements in PBEsol at the structure given, dipoles and quadrupoles included, on bands that our own script fitted to HSE06's, without spin–orbit coupling", "program": "ABINIT 10.8.3, and our DFT code for HSE06's bands", "known_error": "It leaves out defects, dopants, polarons and two-phonon scattering, and in our tests ten mobilities of crystals without oxygen came out 0.7 to 3.2 times those measured, and those of KTaO₃'s and anatase's electrons, which lie in bands of d states, five and eight times."}, "notes": ["The remaining notes are on the crystal's structure and ground state.", "The gap in r²SCAN is typically 20 to 30% too narrow, by our tests."], "structure": {"origin_choice": 2, "cell": {"a": 8.079}, "sites": [["Zn", "8a", 0.125, 0.125, 0.125], ["Al", "16d", 0.5, 0.5, 0.5], ["O", "32e", 0.2641, 0.2641, 0.2641]], "relaxed_in": "r²SCAN", "starting_structure": "a measured one from the Crystallography Open Database"}, "values": {"drift_mobility_300K_cm2_per_V_s": 16, "weighted_mobility_300K_cm2_per_V_s": 350, "diffusion_coefficient_300K_cm2_per_s": 0.41, "momentum_relaxation_time_300K_fs": 17, "acoustic_branches_share_of_resistance_to_nearest_5_percent": 20, "conductivity_mass_300K_in_electron_masses": 2.0, "density_of_states_mass_of_all_valleys_300K_in_electron_masses": 7.9, "effective_density_of_states_300K_1e19_per_cm3": 56, "modelled_seebeck_coefficient_at_1e18_per_cm3_300K_microvolt_per_K": 690, "modelled_highest_power_factor_300K_microwatt_per_cm_K2": 28, "electronic_permittivity": 3.1, "static_permittivity": 8.4, "highest_phonon_energy_meV": 103}, "measured": ["The measured static permittivity is 8.5, by microwave dielectric measurement, on a polycrystal (quoted by Shi et al., Journal of Electronic Materials, 2024).", "A static permittivity can change greatly with temperature where a phonon is soft."], "ground_state": {"method": "r²SCAN", "program": "our DFT code", "energy_above_hull_meV_per_atom": 0, "magnetic_order": "none"}, "notes_on_the_results": {"notes": ["The holes lie in twelve valleys near k = (0.17, 0.17, 0) in the cell's reciprocal vectors. The band nearest the gap holds 82% of the holes, and the next bands hold the rest. The valleys' places and number are PBEsol's.", "The permittivities are PBEsol's, with its gap widened by 1.92 eV, as much as HSE06 widens it between PBEsol's edges. 1/ε∞ − 1/ε₀, together with the polar phonons' energy, sets how strongly those of long wavelength scatter. At shorter wavelengths the scattering keeps more of PBEsol's own screening.", "The Seebeck coefficient and the power factor are from a model with these carriers alone, in which the conductivity is a power of the energy, fitted to the Boltzmann equation's solution. The power factor is the highest within the doping that the model covers, at about 4 × 10²⁰ per cm³. The model leaves out scattering by dopants, screening by their carriers, and phonon drag. In our tests on 19 samples of seven crystals, within the doping that it covers, it gave 0.3 to 1.4 times the measured Seebeck coefficients, and typically 0.8 times. It gave 1.2 to 6 times four measured power factors. Whether a crystal with so wide a gap can be doped that far isn't calculated. With a third as many wavevectors the power factor is 18% higher. On that mesh the mobility changes the other way, so the difference comes from the model's fitted exponent or the density-of-states mass.", "With PBEsol's own bands (conductivity mass 2 mₑ) and electronic permittivity (3.5), the mobility would be about the same. With a third as many wavevectors for the carriers, the mobility is 13% lower, so a finer mesh would probably raise it further.", "The Fröhlich coupling constant is roughly 3, by the highest phonon alone, so the holes are polarons that are heavier than their bands say, and these lowest-order rates of scattering are rough."]}, "run_times": {"this_property": ["ABINIT, PBEsol search for band valleys with its ground state (14 atoms): 8.5 min on 32 vCPUs (AMD EPYC).", "ABINIT, PBEsol DFPT electron–phonon coupling with its ground state and iterative Boltzmann mobilities (14 atoms, 3×3×3 q-mesh, k-meshes up to 20×20×20 near the band edge): 3.2 h on 60 vCPUs (Intel Xeon)."]}}